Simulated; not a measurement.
{"formula": "Li4UO5", "space_group": "I4/m", "property": "surface energy and band edges", "of": {"face": "(1 1 0)", "termination": "Li, with O at 0.09 Å beneath it as cut"}, "method": {"name": "r²SCAN on a slab, with HSE06 for the band edges that are marked so", "program": "dft", "known_error": "In our tests on ten faces, ionisation energies were on average 0.4 eV off in HSE06 and 0.8 in r²SCAN, and up to 1.1 and 1.7 too low (MgO), and seven faces' affinities 0.3 and 0.4 eV off on average, and up to 0.9 and 1.2; the surface energy is untested."}, "notes": ["The cut breaks 28.6 Li–O (2.02 to 2.33 Å) bonds per nm², for the two new faces together.", "The slab is bare and stoichiometric. A learned potential (PET-OMat) chose its cut and starting positions, from which r²SCAN relaxed it, with its middle held. A reconstruction may have been missed.", "The remaining notes are on the crystal's structure and ground state.", "Where empty 5f levels set the gap, that in r²SCAN can be far narrower than a hybrid functional's, and we haven't tested it against measurement.", "With spin–orbit coupling a gap in r²SCAN is usually too narrow, so it needn't be nearer the real one than the gap without."], "caution": "The crystal's structure or ground state is in some doubt; see the notes after the results.", "values": {"surface_energy_J_per_m2": 0.59, "ionisation_energy_eV": 5.77, "electron_affinity_eV": 3.41, "ionisation_energy_hse06_eV": 6.59, "electron_affinity_hse06_eV": 2.56, "gap_at_face_eV": 2.36, "tensile_surface_stress_averaged_over_directions_N_per_m": -0.5, "outer_atoms_move_out_from_slab_middle_A": {"Li": -0.15}}, "structure": {"cell": {"a": 6.689, "c": 4.44}, "sites": [["Li", "8h", 0.1854, 0.4191, 0], ["U", "2a", 0, 0, 0], ["O", "2b", 0, 0, 0.5], ["O", "8h", 0.0868, 0.7112, 0]], "relaxed_in": "r²SCAN", "starting_structure": "a calculated one from the Materials Project", "slab": {"atoms": 50, "thickness_A": 23.7, "surface_cell": {"a": 4.44, "b": 5.23, "gamma": 64.9}}}, "ground_state": {"method": "r²SCAN", "program": "dft", "energy_above_hull_meV_per_atom": 0, "magnetic_order": "none"}, "notes_on_the_results": {"notes": ["The band edges in HSE06 rest on its gap for the crystal, of 4.04 eV. Spin–orbit coupling, which is left out, may narrow this gap, as it does those of UO₃'s forms by 0.4 to 1.0 eV (Wei et al., 2025). Without it, HSE06's gaps for four of those are 0.3 to 1.3 eV wider than the measured ones.", "The values leave out spin–orbit coupling, which takes the crystal's gap from 2.36 to 1.94 eV, and can move both band edges.", "The remaining notes are on the crystal's structure and ground state.", "Learned potentials relaxed some other structures of this formula and put them higher, and DFT didn't calculate them, so one may still be lower."]}, "run_times": {"this_property": ["The learned potential PET-OMat, first guess at the structure, which DFT may not use (10 atoms): 11 s on 4 vCPUs (AMD EPYC).", "The learned potential PET-OMat, screening and relaxations of candidate slabs, 3 runs (at most 128 atoms): from 67 s (1 face) to 11 min (14 faces) on 16 vCPUs (AMD EPYC), summing to 13 min.", "r²SCAN relaxation in a fixed cell, 6 runs (cell with vacuum): from 11 s (30 atoms, 16 k-points, 5 steps) to 24 s (50 atoms, 16 k-points, 7 steps) on 16 vCPUs (AMD EPYC), summing to 1.9 min.", "r²SCAN single point, 8 runs: from 10 s (10 atoms, 99 k-points) to 23 s (30 atoms, 9 k-points, cell with vacuum) on 4 vCPUs (AMD EPYC), summing to 2.1 min.", "r²SCAN single point, 5 runs (cell with vacuum): from 11 s (30 atoms, 16 k-points) to 20 s (50 atoms, 16 k-points) on 16 vCPUs (AMD EPYC), summing to 79 s.", "r²SCAN single point with band energies, 3 runs (cell with vacuum): from 22 s (80 atoms, 9 k-points, bands at 11 k-points) to 37 s (50 atoms, 16 k-points, bands at 38 k-points) on 16 vCPUs (AMD EPYC), summing to 86 s.", "r²SCAN single point with band energies, 2 runs (10 atoms, bands at 1 k-point): 6 s (5×5×5 k-mesh) and 6 s (81 k-points) on 4 vCPUs (AMD EPYC).", "HSE06 single point with band energies (10 atoms, 5×5×5 k-mesh, bands at 5 k-points): 47 s on 16 vCPUs (AMD EPYC).", "HSE06 single point, 3 runs (cell with vacuum): from 67 s to 3.3 min (both of those: 30 atoms, 9 k-points) on 16 vCPUs, summing to 7.3 min.", "Together these used 7.0 vCPU-hours.", "These runs were for 3 cuts of its faces together."]}}